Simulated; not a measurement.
{"defect": "Al in place of Ta", "place": "in the electrode's outer plane at interface 1", "stack": "monoclinic HfO₂(001) between TaC(001) electrodes", "series": ["The electrode's outermost Ta site at interface 1, in a stack of monoclinic HfO₂(001) between TaC(001) electrodes, by what takes it", "Al in place of Ta, in a stack of monoclinic HfO₂(001) between TaC(001) electrodes, by its depth"], "model": "The clean cell has 310 atoms and an area of 132 Å², with sides of 11.5 and 11.6 Å. It repeats the electrode and the oxide with no vacuum, so it's a shorted capacitor with two interfaces, whose outer planes of metal are 19.3 Å apart. The electrode is 5 atomic planes of rock-salt TaC(001). It's strained by +1.8% and +0.5% in the plane, to fit the oxide, which has r²SCAN's lattice. The oxide has its exact formula, with no further oxygen for the electrode. From interface 1 to 2, its planes of 10 cations have 13, 17, 20, 20, 20, 18 and 12 O atoms before, between and after them. The electrode has drawn O outwards, so that the oxide's outer layers are rebuilt and have O vacancies of their own. The learned potential PET-MAD annealed its faces from 2200 K, with springs that kept the electrode whole and the layers from mixing. r²SCAN took the lowest of 2 such stacks, tried 14 local disturbances on it (none of the last round lowered it by over 0.06 eV), and relaxed its atoms and period. It is one model, and a real interface has many structures. ", "method": "Plane-wave PAW DFT, with waves that fade out about a cutoff of 510 eV and end at 561, a shifted 2×2×1 k-mesh and 0.2 eV of Gaussian smearing, extrapolated to none. The meta-GGA r²SCAN relaxed all the atoms. The screened hybrid HSE06, the meta-GGA LAK and the GGA PBEsol are single points on its structures. Each functional's last run had a search for lower electronic states, and a free spin unless a note says otherwise. A hybrid gives the oxide the widest gap of these, and is the least suited to the metal. The learned potential PET-MAD relaxed 11 starts at this site. r²SCAN relaxed 1 of the resulting forms. Before r²SCAN's lowest form was chosen, another learned potential relaxed 64 distortions of the best so far, and r²SCAN relaxed 3 of the new forms that it gave. The lattice is the clean stack's. Every formation energy includes r²SCAN's step to a 4×4×1 mesh, which is −0.03 eV. The oxide's band edges are its bulk's in the same functional, lined up by the potential at its inner atoms. The cell is neutral, so any charge on the defect comes from the electrodes, whose Fermi level sets it. Every value is for this cell's 7.5 × 10¹³ defects per cm², with no correction to a lone defect. Inside the oxide that density favours smaller charges, lowers a positive defect's levels and raises a negative one's. No value has vibrations or temperature.", "known_errors": "Against 10 measured barriers for electrons, in stacks with stoichiometric interfaces, HSE06 was 1.34 eV off on average (42% of their size), mostly too low. That failed our check, as it did no better between like cases than predicting no change. Against 8 measured barriers for electrons, in stacks with oxidised interfaces, HSE06 was 0.80 eV off on average (25% of their size), mostly too low. That failed our check, as it did no better between like cases than predicting no change. A defect's shift of the barrier had the measured sign in 9 of 9 cases in HSE06, as a median over sites, though 7 of those medians were under 0.1 eV. No formation energy or size of a shift was checked. Where this model's barriers differ from a real gate's, a defect inside the oxide can take another charge there, and its energy differs by about its charge times that. In r²SCAN, doubling the cell's area (at one k-point) lowered the formation energies of charged defects inside the oxide by 0.07 to 0.21 eV in HfO₂ (four cases, averaging 3.5% of their mean size) and by 0.4 to 0.5 eV in SiO₂ (three, 23%). It moved two in amorphous Al₂O₃ by −0.1 and +0.7 eV, the second of which had rebuilt the small cell's glass, and two at an interface by up to 0.06 eV. A harder search, from other random starts, agreed within 0.02 eV in 22 of 23 sampled cases, and lowered one O vacancy in a glass by 1.4 eV (23%). Both used only PET-MAD. Further starts from another learned potential lowered 5 of 50 cases by over 0.1 eV, by a median of 0.4 eV (19%) and up to 4.8, and the method says whether this case had those. No search annealed, so a lower form can still be missed, above all in a glass.", "notes": ["In r²SCAN C106 has left its site, in the electrode's outer plane at interface 1, for a place 2.5 Å away and 1.2 Å from the electrode's outer plane at interface 1. So the values are of the defect together with that rearrangement.", "The barrier's shift is this form's, and not the defect's in general. In r²SCAN another form, in which no atom has left its site, is 0.20 eV higher, and at this cell's density shifts it by +0.05 eV instead of +0.23."], "conventions": "A formation energy exchanges atoms with fcc Al and bcc Ta. A solid element has its r²SCAN structure and no spin, and a hybrid's energy for a metal is a doubtful zero. Edges and peaks count from the Fermi level, and the near atoms' places from the defect, with z rising through the oxide from interface 1 to 2. The barrier runs from the Fermi level to the oxide's conduction edge. The bands' shift fades towards a far electrode because the two are shorted. The barrier's shift follows that of the bands back to the nearer interface, and a positive one raises the electrode's effective work function.", "the_site_in_the_clean_stack_in_r²SCAN": [{"atom": "Ta116", "bonds_angstrom": ["C 2.16", "C 2.24", "C 2.27", "C 2.28", "C 2.28", "O 2.46"], "bader_charge": 1.98}], "formation_energy_eV": {"HSE06": 1.88, "LAK": 1.74, "r²SCAN": 1.75, "PBEsol": 1.9}, "shift_of_that_barrier_eV": {"HSE06": 0.26, "LAK": 0.24, "r²SCAN": 0.23, "PBEsol": 0.2}, "agreement_of_the_functionals": {"formation_energy": "the same sign in all, with a spread of 0.16 eV, or 9% of its mean size", "shift_of_the_barrier": "the same sign in all, with a spread of 0.06 eV, or 26% of its mean size"}, "relaxed_structure": {"r²SCAN": {"bonds_angstrom": {"Al311": {"C106": 2.02, "C122": 2.04, "C111": 2.11, "C82": 2.11}}, "new_bonds_between_host_atoms_angstrom": {"C106–C112": 1.48, "C106–Hf142": 2.42, "Hf148–O168": 2.37, "O157–Hf172": 2.24, "O157–Hf178": 2.65}, "broken_bonds_angstrom": {"Ta86–C106": 4.13, "C106–Ta109": 4.73, "C106–Ta126": 4.29, "O137–Hf148": 3.5, "Hf141–O170": 3.16}, "largest_move_of_a_host_atom_angstrom": {"within 5 Å": 2.46, "beyond": 0.57}, "near_atoms_angstrom": {"Al311": [0.0, 0.0, 0.0], "C106": [-1.57, 0.3, 1.23], "C122": [1.94, 0.62, 0.09], "C111": [0.1, -2.09, 0.29], "C82": [-0.28, 0.17, -2.09], "C112": [-2.42, -0.25, 0.16], "Ta129": [2.41, -1.59, 0.03], "Ta102": [1.93, 0.55, -2.2], "Ta93": [0.16, -2.06, -2.15], "Hf142": [-0.89, -1.5, 2.69], "Ta94": [-2.47, -0.23, -2.08], "O132": [0.32, 2.62, 1.91], "Ta126": [1.63, 2.84, -0.08], "Ta123": [-2.04, -2.63, -0.02], "Ta86": [-0.72, 2.39, -2.23], "Ta117": [-3.03, 1.88, 0.12], "C99": [2.36, -1.62, -2.17]}}}, "other_minima_without_the_electronic_search": {"r²SCAN": [{"eV_higher": 0.2, "bonded_to": "five C"}, {"eV_higher": 0.68, "bonded_to": "four C"}, {"eV_higher": 0.91, "bonded_to": "four C"}]}, "electrons": {"HSE06": {"bader_charges": {"Al311": 2.34, "C106": -1.56, "C122": -2.15, "C111": -2.17, "C82": -2.22}, "their_changes_from_the_clean_stack": {"C106": 0.44, "C122": -0.25, "C111": -0.09, "C82": -0.19}, "spin_on_the_near_atoms_muB": 0.0, "shift_of_the_oxide's_bands_eV_by_distance_from_that_interface": {"5 Å": 0.17, "7 Å": 0.18, "10 Å": 0.14, "13 Å": 0.1, "15 Å": 0.06}}, "LAK": {"bader_charges": {"Al311": 2.4, "C106": -1.6, "C122": -2.27, "C111": -2.28, "C82": -2.36}, "their_changes_from_the_clean_stack": {"C106": 0.53, "C122": -0.24, "C111": -0.06, "C82": -0.17}, "spin_on_the_near_atoms_muB": 0.0, "shift_of_the_oxide's_bands_eV_by_distance_from_that_interface": {"5 Å": 0.16, "7 Å": 0.17, "10 Å": 0.13, "13 Å": 0.1, "15 Å": 0.06}}, "r²SCAN": {"bader_charges": {"Al311": 2.37, "C106": -1.54, "C122": -2.14, "C111": -2.15, "C82": -2.21}, "their_changes_from_the_clean_stack": {"C106": 0.43, "C122": -0.26, "C111": -0.1, "C82": -0.19}, "spin_on_the_near_atoms_muB": 0.0, "shift_of_the_oxide's_bands_eV_by_distance_from_that_interface": {"5 Å": 0.15, "7 Å": 0.16, "10 Å": 0.12, "13 Å": 0.09, "15 Å": 0.06}}, "PBEsol": {"bader_charges": {"Al311": 2.27, "C106": -1.45, "C122": -2.0, "C111": -2.01, "C82": -2.07}, "their_changes_from_the_clean_stack": {"C106": 0.38, "C122": -0.26, "C111": -0.11, "C82": -0.2}, "spin_on_the_near_atoms_muB": 0.0, "shift_of_the_oxide's_bands_eV_by_distance_from_that_interface": {"5 Å": 0.13, "7 Å": 0.14, "10 Å": 0.11, "13 Å": 0.08, "15 Å": 0.05}}}, "run_times": ["search of the defect's forms with the learned potential PET-MAD (310 atoms): 174 s on 16 vCPUs (AMD EPYC).", "relaxation with r²SCAN, 6 runs (310 atoms): 148 to 1,101 s each on 32 vCPUs (AMD EPYC, AMD EPYC 9755).", "single point with r²SCAN, 4 runs (310 atoms): 524 to 4,020 s each on 32 vCPUs (AMD EPYC, AMD EPYC 9755, Intel Xeon).", "relaxations with a learned potential, and not DFT (310 atoms): 15 s on one shared H100.", "single point with HSE06 (310 atoms): 305 s on one H200.", "single point with HSE06 (310 atoms): 383 s on one H100.", "single point with LAK, 2 runs (310 atoms): 1,358 to 2,057 s each on 32 vCPUs (AMD EPYC).", "single point with PBEsol, 2 runs (310 atoms): 994 to 2,762 s each on 32 vCPUs (AMD EPYC, AMD EPYC 9755)."]}